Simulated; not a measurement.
{"material": "amorphous SiO₂/largely crystalline HfO₂ with an oxide layer of 75% Ta and 25% Ca", "family": "dipole layers between amorphous silica and largely crystalline hafnia", "design": {"dopant": "Ca", "codopant": "Ta", "share": 75}, "added_cations_1e14_per_cm2": {"Ca": 1.81, "Ta": 5.44}, "method": "Learned potentials made this structure. NEP89 quenched the two films, and PET-MAD relaxed them, and then, with every mass set to 25 u, melted the middle of the stack at 5000 K, held it at 3200 K for 4.5 ps, cooled it to 1400 K in 9 ps and then to 100 K, and relaxed it. r²SCAN at 500 eV (PAW, Γ point, dipole correction) then relaxed it for up to 12 steps, towards 0.12 eV/Å. Atoms tagged 0 stayed where the potentials put them, and those tagged 2 moved as one body. The undoped stacks' and crystalline oxides' values were calculated beforehand in the DFT code, with the same PAW files. A threshold shift is the vacuum step of a blank, which is the same stack with a layer of HfO₂, less this stack's.", "check_against_measurements": "This method missed its check: for six elements, differences between mean shifts were 0.32 V off, where 0.25 was allowed and predicting no change gives 0.44. That supports a large change's direction, and not its size. The other quantities are unchecked. No measured shift was compared for Ca.", "limits": "There is no silicon channel, gate metal or fixed charge, and the layer was put at the interface by hand. The potentials have no explicit long-range electrostatics. PET-MAD's energies favour large dipoles more than r²SCAN's do, so it probably exaggerates differences between layers. The slab's free faces can set its gap. The melt's height is fixed by an assumed volume for each oxide, which the added thickness mostly repeats.", "note": "This is one small glass. Its step scatters from glass to glass by 0.6 to 1.2 V, depending on the layer, so only the mean of many is a prediction. A state's shares are as the DFT code divides it among the atoms, and another division would give other shares.", "zero_of_the_shifts": "The blank only adds HfO₂ to HfO₂, which should shift nothing, yet its vacuum step lies 0.26 ± 0.05 V from that of the stack with no layer, for an unknown cause. So the zero of these shifts is unsure by about that much, and those from the blank were mostly more negative than the measured ones.", "threshold_shift_of_all_cells_V": {"mean": -0.268, "standard_error": 0.07, "cells": 128, "mean_from_the_stack_with_no_layer": -0.003}, "r2SCAN": {"vacuum_step_hafnia_less_silica_eV": -2.059, "slab_gap_eV": 3.815, "highest_filled_state_shares": {"O": 0.95, "Si": 0.03, "Hf": 0.0, "Ta": 0.0, "Ca": 0.01}, "lowest_empty_state_shares": {"O": 0.33, "Si": 0.0, "Hf": 0.07, "Ta": 0.59, "Ca": 0.01}, "threshold_shift_V": 0.06, "largest_force_left_eV_per_angstrom": 0.202, "dopants": {"Ca": {"effective_coordination_number": 4.41, "oxygen_bond_angstrom": 2.339, "share_of_its_oxygens_on_Si": 0.3, "share_of_its_oxygens_on_Hf": 0.7}, "Ta": {"effective_coordination_number": 5.19, "oxygen_bond_angstrom": 1.941, "share_of_its_oxygens_on_Si": 0.11, "share_of_its_oxygens_on_Hf": 0.75}}, "Si_O_Si_bridges": 44, "oxygens_on_one_Si": 8, "O_O_bonds": 0}, "HSE06_on_that_structure": {"vacuum_step_hafnia_less_silica_eV": -2.204, "slab_gap_eV": 4.961}, "structure_from_the_learned_potentials": {"cell_angstrom": [10.5, 10.5, 29.0], "elements": "O O O O Si O O Si O O O Si O O Si O O Si O O O O O O O O O O Si O Si O Si O O Si O Si O O O O Si O Si O O Si O O Si Si Si O O Si O O O O O Si Si O Si Si O Si Si Si O O O O O O O O O O O Hf Hf O Hf Hf O O O O O O O O O O O O O Hf O Hf O Hf O O O Hf O O O O Hf O O O O O Hf O Hf O Hf Hf Hf Hf Hf Hf Hf Hf O O O Hf Hf O O Hf O O O Hf O Hf O O O O Ta O O Ta O O Ca O O O Ta O O O Ta O Ta O O Ta Ca", "tags": "1011110101001111001100110100100110001000100101010101011100000001010010011121111122212121112221212222221212111222111122121121111121221222222211121111111111111111111111111", "positions_angstrom": [[1.398, 1.862, 9.747], [8.316, 8.392, 5.224], [6.639, 4.339, 13.936], [0.407, 3.131, 12.208], [0.41, 4.153, 10.952], [4.111, 4.153, 14.214], [6.318, 6.711, 5.045], [2.699, 2.674, 10.316], [1.421, 1.264, 5.299], [6.111, 1.032, 10.315], [6.534, 1.057, 5.724], [5.37, 5.598, 5.737], [4.123, 9.907, 10.01], [4.227, 5.379, 9.608], [8.425, 9.21, 11.263], [0.592, 7.916, 10.811], [9.181, 1.003, 5.365], [1.27, 0.757, 8.596], [7.221, 9.935, 12.064], [8.726, 7.699, 11.836], [0.269, 9.429, 5.5], [5.67, 9.144, 5.532], [5.41, 6.485, 14.748], [3.386, 7.648, 8.547], [2.613, 5.385, 7.34], [5.121, 5.603, 12.205], [7.86, 4.992, 7.901], [8.038, 2.604, 7.082], [4.68, 6.338, 10.873], [3.978, 0.631, 5.5], [2.709, 4.539, 5.956], [9.164, 6.343, 9.641], [4.129, 8.321, 9.812], [3.137, 3.019, 6.253], [5.168, 0.045, 7.797], [8.206, 8.943, 8.124], [1.113, 9.873, 9.376], [0.126, 0.5, 5.882], [1.202, 4.577, 5.363], [2.591, 0.856, 7.669], [2.011, 2.241, 14.435], [9.595, 8.329, 7.545], [6.825, 8.054, 5.806], [3.511, 7.521, 11.171], [2.78, 1.459, 6.168], [3.967, 2.106, 9.393], [8.992, 4.563, 5.562], [5.288, 5.205, 13.803], [10.44, 6.802, 5.571], [7.352, 2.074, 12.585], [10.389, 5.257, 6.044], [0.778, 9.542, 10.953], [3.793, 6.082, 8.18], [9.771, 10.103, 11.345], [9.732, 3.838, 9.837], [6.441, 0.87, 11.936], [3.939, 5.173, 5.068], [8.042, 10.459, 7.558], [7.034, 8.044, 7.435], [0.086, 0.824, 7.495], [4.993, 6.322, 7.137], [9.786, 8.22, 5.93], [7.77, 4.099, 6.552], [8.042, 9.03, 9.699], [9.235, 4.966, 8.771], [4.857, 0.722, 9.303], [6.305, 4.276, 5.893], [5.329, 0.082, 6.174], [9.884, 6.884, 10.999], [7.97, 1.132, 6.447], [10.423, 5.112, 7.679], [5.573, 7.512, 10.09], [0.722, 4.21, 15.658], [7.419, 4.916, 18.903], [5.632, 6.98, 23.901], [1.764, 3.488, 20.15], [8.385, 3.639, 16.324], [1.684, 8.323, 18.152], [0.213, 7.108, 15.828], [9.546, 1.86, 14.427], [8.395, 1.728, 22.138], [1.675, 8.725, 23.527], [4.261, 10.476, 22.428], [4.47, 10.456, 20.339], [9.508, 3.478, 22.428], [5.735, 5.325, 19.835], [5.673, 5.223, 21.945], [4.21, 8.677, 18.399], [6.79, 1.716, 15.192], [7.538, 0.185, 17.098], [8.074, 6.974, 23.953], [2.822, 10.476, 23.952], [3.146, 5.226, 22.139], [9.857, 5.286, 18.03], [0.381, 6.978, 23.899], [9.748, 3.529, 20.144], [5.632, 3.476, 23.902], [0.424, 8.724, 21.942], [2.822, 3.476, 23.955], [1.674, 5.226, 23.527], [8.073, 10.475, 23.951], [6.927, 8.725, 23.528], [1.871, 10.062, 11.949], [1.675, 1.724, 23.527], [4.914, 3.446, 20.143], [0.423, 5.226, 21.941], [9.749, 0.011, 20.327], [0.451, 8.662, 19.816], [3.345, 7.134, 16.559], [3.145, 1.727, 22.139], [8.397, 8.725, 22.138], [8.394, 5.227, 22.137], [8.679, 3.452, 18.302], [4.274, 1.43, 15.504], [2.163, 1.744, 18.148], [9.814, 1.603, 18.287], [8.073, 3.477, 23.955], [5.673, 1.718, 21.945], [0.731, 5.128, 19.795], [0.422, 1.717, 21.943], [5.631, 1.56, 19.83], [7.8, 6.506, 16.574], [6.925, 1.724, 23.529], [5.631, 7.322, 16.549], [5.713, 8.694, 19.8], [0.828, 1.789, 19.779], [2.879, 10.359, 18.112], [9.51, 5.478, 15.9], [4.26, 3.477, 22.431], [8.268, 6.929, 18.613], [2.822, 6.975, 23.953], [5.673, 8.724, 21.945], [1.771, 6.946, 20.14], [9.511, 10.477, 22.426], [6.925, 5.226, 23.529], [3.145, 8.726, 22.138], [0.382, 3.478, 23.897], [4.26, 6.978, 22.428], [5.633, 10.477, 23.901], [0.381, 10.476, 23.899], [4.936, 5.991, 18.054], [3.838, 2.25, 13.659], [7.374, 2.083, 19.0], [9.511, 6.976, 22.426], [1.927, 4.15, 10.311], [2.386, 8.051, 14.134], [9.719, 6.929, 20.199], [4.908, 0.838, 17.962], [3.082, 6.939, 18.648], [3.212, 2.509, 11.816], [5.071, 0.752, 12.827], [5.752, 0.494, 16.245], [0.049, 5.569, 11.665], [9.27, 4.433, 14.075], [3.614, 9.251, 12.797], [6.941, 7.03, 20.181], [2.181, 9.924, 16.292], [5.446, 9.232, 15.74], [1.859, 8.09, 15.825], [9.334, 8.87, 18.457], [1.697, 10.346, 19.77], [4.363, 6.931, 20.285], [0.358, 3.096, 14.103], [2.226, 5.295, 18.252], [8.508, 0.164, 18.688], [7.02, 10.305, 19.882], [6.738, 8.238, 18.059], [7.854, 2.934, 14.28], [2.581, 3.429, 16.702]]}, "structure_after_r2SCAN": {"cell_angstrom": [10.5, 10.5, 29.0], "elements": "O O O O Si O O Si O O O Si O O Si O O Si O O O O O O O O O O Si O Si O Si O O Si O Si O O O O Si O Si O O Si O O Si Si Si O O Si O O O O O Si Si O Si Si O Si Si Si O O O O O O O O O O O Hf Hf O Hf Hf O O O O O O O O O O O O O Hf O Hf O Hf O O O Hf O O O O Hf O O O O O Hf O Hf O Hf Hf Hf Hf Hf Hf Hf Hf O O O Hf Hf O O Hf O O O Hf O Hf O O O O Ta O O Ta O O Ca O O O Ta O O O Ta O Ta O O Ta Ca", "tags": "1011110101001111001100110100100110001000100101010101011100000001010010011121111122212121112221212222221212111222111122121121111121221222222211121111111111111111111111111", "positions_angstrom": [[1.31, 2.076, 9.489], [8.316, 8.392, 5.224], [6.196, 3.925, 14.136], [0.23, 3.011, 12.135], [0.377, 4.125, 10.973], [3.707, 3.411, 13.838], [6.318, 6.711, 5.045], [2.651, 2.694, 10.157], [1.421, 1.264, 5.299], [5.919, 0.779, 10.33], [6.534, 1.057, 5.724], [5.37, 5.598, 5.737], [3.93, 9.824, 9.921], [4.222, 5.291, 9.556], [8.423, 9.147, 11.295], [0.63, 7.941, 10.883], [9.181, 1.003, 5.365], [1.27, 0.757, 8.596], [7.134, 9.727, 12.071], [8.753, 7.641, 11.842], [0.269, 9.429, 5.5], [5.67, 9.144, 5.532], [4.572, 5.865, 14.66], [3.358, 7.597, 8.615], [2.613, 5.385, 7.34], [4.92, 5.23, 12.148], [7.86, 4.992, 7.901], [8.038, 2.604, 7.082], [4.588, 6.162, 10.899], [3.978, 0.631, 5.5], [2.709, 4.539, 5.956], [9.243, 6.353, 9.634], [4.046, 8.238, 9.928], [3.137, 3.019, 6.253], [5.168, 0.045, 7.797], [8.206, 8.943, 8.124], [1.145, 10.018, 9.588], [0.126, 0.5, 5.882], [1.202, 4.577, 5.363], [2.591, 0.856, 7.669], [1.424, 1.602, 14.266], [9.595, 8.329, 7.545], [6.825, 8.054, 5.806], [3.402, 7.34, 11.231], [2.78, 1.459, 6.168], [3.96, 2.121, 9.295], [8.992, 4.563, 5.562], [4.804, 4.596, 13.691], [10.44, 6.802, 5.571], [6.738, 1.798, 12.572], [10.389, 5.257, 6.044], [0.792, 9.559, 11.131], [3.793, 6.082, 8.18], [9.758, 10.064, 11.493], [9.716, 3.844, 9.837], [6.085, 0.464, 11.926], [3.939, 5.173, 5.068], [8.042, 10.459, 7.558], [7.034, 8.044, 7.435], [0.086, 0.824, 7.495], [4.993, 6.322, 7.137], [9.786, 8.22, 5.93], [7.77, 4.099, 6.552], [8.108, 9.03, 9.709], [9.235, 4.966, 8.771], [4.71, 0.639, 9.261], [6.305, 4.276, 5.893], [5.329, 0.082, 6.174], [9.933, 6.866, 11.016], [7.97, 1.132, 6.447], [10.423, 5.112, 7.679], [5.489, 7.426, 10.249], [0.18, 3.482, 15.598], [6.598, 4.035, 18.72], [4.751, 6.081, 23.71], [0.944, 2.59, 20.036], [7.856, 2.855, 16.224], [0.918, 7.518, 18.026], [-0.531, 6.47, 15.728], [8.986, 1.321, 14.112], [7.514, 0.829, 21.948], [0.794, 7.826, 23.336], [3.38, 9.578, 22.237], [3.597, 9.569, 20.083], [8.627, 2.579, 22.237], [4.888, 4.454, 19.613], [4.792, 4.324, 21.754], [3.482, 7.784, 18.122], [6.209, 1.05, 15.118], [6.742, -0.717, 16.902], [7.193, 6.075, 23.762], [1.941, 9.577, 23.761], [2.265, 4.328, 21.948], [9.167, 4.4, 17.986], [-0.5, 6.079, 23.708], [8.926, 2.62, 20.01], [4.751, 2.577, 23.712], [-0.457, 7.825, 21.751], [1.941, 2.577, 23.764], [0.793, 4.327, 23.336], [7.192, 9.576, 23.76], [6.046, 7.826, 23.337], [1.895, 9.981, 12.208], [0.794, 0.825, 23.336], [4.106, 2.562, 19.921], [-0.458, 4.328, 21.75], [8.898, -0.879, 20.153], [-0.387, 7.793, 19.645], [2.476, 6.327, 16.374], [2.264, 0.828, 21.948], [7.516, 7.826, 21.947], [7.513, 4.328, 21.946], [7.915, 2.599, 18.198], [3.633, 0.924, 15.393], [1.41, 0.871, 18.082], [9.015, 0.712, 18.121], [7.192, 2.579, 23.764], [4.792, 0.819, 21.754], [-0.051, 4.238, 19.663], [-0.459, 0.818, 21.752], [4.84, 0.69, 19.632], [7.296, 5.654, 16.488], [6.044, 0.825, 23.338], [4.596, 6.711, 16.442], [4.914, 7.81, 19.612], [0.003, 0.895, 19.631], [2.157, 9.522, 18.119], [8.953, 4.751, 15.844], [3.379, 2.578, 22.24], [7.467, 6.044, 18.442], [1.941, 6.077, 23.762], [4.792, 7.825, 21.754], [0.93, 6.078, 19.971], [8.63, 9.578, 22.235], [6.044, 4.327, 23.338], [2.264, 7.827, 21.947], [-0.499, 2.579, 23.706], [3.379, 6.079, 22.237], [4.752, 9.578, 23.71], [-0.5, 9.577, 23.708], [4.108, 5.165, 17.855], [3.221, 1.509, 13.385], [6.573, 1.211, 18.797], [8.63, 6.078, 22.235], [1.945, 4.176, 10.434], [1.589, 7.444, 13.97], [8.877, 6.077, 20.048], [4.167, 0.03, 17.768], [2.233, 6.058, 18.472], [2.992, 2.105, 11.584], [4.716, 0.119, 12.767], [5.03, -0.163, 16.023], [0.049, 5.538, 11.705], [8.75, 3.88, 13.99], [3.303, 8.569, 13.186], [6.076, 6.141, 19.996], [1.541, 9.2, 16.233], [4.551, 8.606, 15.438], [1.084, 7.436, 15.67], [8.532, 8.005, 18.272], [0.867, 9.473, 19.693], [3.498, 6.066, 20.088], [-0.165, 2.573, 13.932], [1.49, 4.388, 18.131], [7.694, -0.716, 18.492], [6.192, 9.425, 19.694], [5.934, 7.36, 17.856], [7.299, 2.379, 14.307], [1.969, 2.437, 16.531]]}, "run_times": ["melt and quench of 2 cells with the learned potential PET-MAD, 64 runs (169 atoms): 2,121 to 4,996 s each on 4 vCPUs (AMD EPYC, Intel Xeon).", "r²SCAN relaxation, 128 runs (169 atoms): 104 to 1,045 s each on 16 vCPUs (AMD EPYC, Intel Xeon).", "HSE06 single point, 4 runs (169 atoms): 406 to 755 s each on 16 vCPUs (AMD EPYC)."]}